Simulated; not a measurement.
{"formula": "Ba5Mn3O12Cl", "space_group": "P6_3/m", "property": "refractive index and optical absorption", "method": {"name": "r²SCAN+U by independent particles, moved to HSE06's gap, without excitons, local fields, phonons or spin–orbit coupling", "program": "dft", "known_error": "We have no test on magnets, and in our tests on 54 other crystals with direct gaps over 1.2 eV, it missed the refractive index measured below the gap by 3% on average."}, "notes": ["In a magnet one shift for all transitions is crude, and those within an ion's own shell, which colour many such crystals, are missing.", "The onsets share the error of HSE06's gap. In our tests on 44 magnetic insulators of 3d metals, HSE06 missed the measured gap, mostly an edge of absorption, by 0.7 eV on average, and was usually too wide.", "Coordinates of k are in the reciprocal axes of the conventional cell.", "The remaining notes are on the crystal's structure and ground state.", "In our tests on oxides, the gap in r²SCAN with a U missed measured ones by 0.5 eV on average, and was about as often too wide as too narrow.", "r²SCAN+U can choose the wrong magnetic order, or give one to a crystal that really has none."], "caution": "Some of these results are doubtful; see the notes after them.", "structure": {"cell": {"a": 10.504, "c": 7.755}, "sites": [["Ba", "4f", "1/3", "2/3", 0.0008], ["Ba", "6h", 0.2585, 0.0116, 0.25], ["Mn", "6h", 0.0348, 0.6298, 0.25], ["Cl", "2b", 0, 0, 0], ["O", "6h", 0.1233, 0.5316, 0.25], ["O", "6h", 0.4785, 0.3282, 0.25], ["O", "12i", 0.0977, 0.7404, 0.0758]], "relaxed_in": "r²SCAN+U (U = 1.7 eV on Mn)", "starting_structure": "a calculated one from the Materials Project"}, "values": {"refractive_index_at_long_wavelengths": 1.92, "electronic_permittivity": 3.69, "refractive_index_at_589_nm": 1.97, "refractive_index_at_589_nm_by_polarisation": {"across c": 1.97, "along c": 1.98}, "birefringence_at_long_wavelengths": 0.008, "birefringence_at_589_nm": 0.012, "abbe_number": 23, "onset_of_direct_absorption_at_1_per_μm_eV": 3.61, "onset_above_band_gap_eV": 0.01, "onset_of_direct_absorption_at_10_per_μm_eV": 3.87, "direct_absorption_at_589_nm_per_μm": 0, "efficiency_of_an_ideal_solar_cell_0.5_μm_thick_by_direct_absorption_percent": 0.8}, "ground_state": {"method": "r²SCAN+U", "program": "dft", "energy_above_hull_meV_per_atom": 0, "magnetic_order": "ferrimagnetic", "kind_of_order_is_decided_in_this_method": false}, "notes_on_the_results": {"notes": ["Every transition is moved up by 1.43 eV, which makes the least direct gap 3.60 eV, as in HSE06. That is also its band gap.", "The transition across r²SCAN+U's least direct gap, at a point near k = (0.09, 0.03, 0), is weak: its Kane energy 2|p|²/m is 0.12 eV, as a mean over polarisations (0.00 across c and 0.36 along c). The first transition at that point whose mean Kane energy is 1 eV or more lies 2.10 eV higher.", "Some polarisation reaches 1 per μm at 3.60 eV, and at 3.74 eV all of them do, a spread of 0.13 eV. By axis, it is first reached at 3.74 eV across c and 3.60 eV along c.", "Up to 11 eV, the mean ε₂, smoothed by 0.1 eV, has 5 peaks, of which the lowest in energy and the most prominent are 1.5 at 4.1 eV, 4.3 at 6.4 eV, 5.0 at 7.7 eV and 5.3 at 8.7 eV.", "The order of its spins splits polarisations that the given structure makes alike, so the spread of the onsets is unsure, and the birefringence may owe something to that order.", "The remaining notes are on the crystal's structure and ground state.", "The magnetic order is undecided, since the lowest states are too close to rank with confidence."]}, "run_times": {"this_property": ["HSE06 single point with band energies (42 atoms, 12 k-points, bands at 6 k-points, spin-polarised): 3.0 min on 32 vCPUs (AMD EPYC).", "r²SCAN+U single point with independent-particle optics (42 atoms, 80 k-points, 403 bands, k·p interpolation between the k-points, spin-polarised): 9.0 min on 16 vCPUs (AMD EPYC).", "r²SCAN+U single point with independent-particle optics (42 atoms, 80 k-points, 1 k-point for the optics, 144 empty bands, spin-polarised): 9.8 min on 16 vCPUs (AMD EPYC).", "Together these used 6.6 vCPU-hours."]}}